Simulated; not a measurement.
{"formula": "Li2CaUCl8", "space_group": "P-1", "property": "magnetic ground state among collinear orders", "method": {"name": "r²SCAN+U (U = 1 eV on uranium)", "program": "dft", "known_error": "On oxides and halides of Ce and uranium we have tested it on only two measured magnets, which are too few to give its error."}, "notes": ["The moments are spins alone, and a site's is that within a sphere whose radius is about 0.4 of its atom's shortest bond.", "The values with spin–orbit coupling rest on a further run, with no atom moved and the spins started along c. All the others leave it out. A small change in an actinide's spin doesn't show that the coupling matters little.", "The moments on uranium are the spins alone, without the orbital moment, which opposes the spin and is usually as large or larger. The real moments on uranium, and their order, may be quite different, or they may vanish.", "In our tests on UO₂, CeO₂ and CeF₃, the gap in r²SCAN+U was about 1 to 3 eV too narrow (against the measured gaps in Chen and Kaltsoyannis, J. Phys. Chem. C 126, 11426, 2022; Lukens et al., Chemical Science, 2023; and Itoh et al., Journal of Luminescence, 2009).", "With spin–orbit coupling a gap in r²SCAN+U is usually too narrow, so it needn't be nearer the real one than the gap without."], "caution": "Some of these results are doubtful; see the notes after them.", "values": {"magnetic_order": "ferromagnetic", "kind_of_order_is_decided_in_this_method": false, "net_moment_μB_per_formula_unit": 2.0, "magnetisation_T": 0.07, "site_moments_μB": {"U": 1.87}, "with_spin_orbit": {"sizes_of_spin_moments_μB": {"U": 1.76}, "net_spin_moment_μB_per_formula_unit": 1.89}, "without_it_on_the_same_k_points": {"sizes_of_spin_moments_μB": {"U": 1.87}, "net_spin_moment_μB_per_formula_unit": 2.0}, "list_of_orders": [{"order": "spins opposed in all of the U–U pairs at 6.48 Å, none at 6.61 Å and none at 8.30 Å", "energy_meV_per_magnetic_atom": 0.0}, {"order": "parallel spins", "energy_meV_per_magnetic_atom": 0}, {"order": "spins opposed in none of the U–U pairs at 6.48 Å, all at 6.61 Å and none at 8.30 Å", "energy_meV_per_magnetic_atom": 0.1}, {"order": "spins opposed in none of the U–U pairs at 6.48 Å, none at 6.61 Å and all at 8.30 Å", "energy_meV_per_magnetic_atom": 0.1}]}, "structure": {"cell": {"a": 6.485, "b": 6.608, "c": 8.297, "alpha": 73.74, "beta": 89.99, "gamma": 78.13}, "sites": [["Li", "2i", 0.4491, 0.3628, 0.1702], ["Ca", "1a", 0, 0, 0], ["U", "1b", 0, 0, 0.5], ["Cl", "2i", 0.1116, 0.2257, 0.687], ["Cl", "2i", 0.117, 0.2383, 0.2036], ["Cl", "2i", 0.3725, 0.7489, 0.557], ["Cl", "2i", 0.3826, 0.7374, 0.0529]], "relaxed_in": "r²SCAN+U (U = 1 eV on uranium)", "starting_structure": "a calculated one from the Alexandria database"}, "ground_state": {"method": "r²SCAN+U", "program": "dft", "energy_above_hull_meV_per_atom": 29}, "notes_on_the_results": {"notes": ["By their coarse meshes of k-points, the list's energies can be several meV off.", "The lowest orders that were compared lie within 1 meV per magnetic atom of each other, so in this method the crystal would order only below about 10 K, if at all, unless other pairs of spins couple more strongly.", "The magnetic order is undecided, since the lowest states are too close to rank with confidence. One of them has opposed spins and no net moment, and the values are for another.", "This is the lowest state found from nine collinear starts. The list's distances and energies, per U, are from rougher runs with fewer k-points, on the structure relaxed from parallel spins. With the full k-points, and relaxed only where that promised a gain, the best other state lies within 0.1 meV per U of it. The list leaves out further states, from +0.1 up.", "The electrons with a U may settle in several states, and this is the lowest that a search found in this cell."]}}